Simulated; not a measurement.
{"formula": "Mn2Sb", "space_group": "P4/nmm", "property": "relaxed structure and ground state", "method": {"name": "optB86b-vdW", "program": "VASP 6.6.1", "in_general": "The crystal is relaxed with density functional theory in VASP, a plane-wave PAW code, using optB86b-vdW, a nonlocal van der Waals functional, with spin. DFT starts from a learned potential's guess (PET-MAD or PET-OMat) where that lies near the starting structure, and from the starting structure too where the guess goes far. A few collinear magnetic orders are tried wherever a moment survives, and the relaxation keeps the starting symmetry unless such an order lowers it. All this is at 0 K, for perfectly ordered crystals, without zero-point energy, spin–orbit coupling or a Hubbard U. VASP gives the energies, forces and stresses, and our own optimiser moves the atoms and the cell, with the stress corrected for the finite cutoff.", "caveats": ["This functional's exchange is a GGA's, which makes a magnetic insulator's gap far too narrow, or closes it. In our test rev-vdW-DF2 gave NiCl₂ 1.0 eV, where HSE06 gave 4.2."]}, "notes": ["This functional's exchange is a GGA's, which makes a magnetic insulator's gap far too narrow, or closes it. In our test rev-vdW-DF2 gave NiCl₂ 1.0 eV, where HSE06 gave 4.2."], "values": {"volume_Å3_per_atom": 16.02, "density_g_per_cm3": 8.0, "formation_energy_eV_per_atom": 0.049, "band_gap_eV": 0.0, "magnetic_order": "ferrimagnetic", "net_spin_moment_μB_per_formula_unit": 1.38, "largest_atomic_spin_moment_μB": 3.21}, "structure": {"origin_choice": 2, "cell": {"a": 3.889, "c": 6.353}, "sites": [["Mn", "2a", 0.75, 0.25, 0], ["Mn", "2c", 0.25, 0.25, 0.2719], ["Sb", "2c", 0.25, 0.25, 0.7029]], "relaxed_in": "optB86b-vdW", "starting_structure": "a measured one from the Crystallography Open Database", "before_relaxation": {"space_group": "P4/nmm", "origin_choice": 2, "cell": {"a": 4.078, "c": 6.557}, "sites": [["Mn", "2a", 0.75, 0.25, 0], ["Mn", "2c", 0.25, 0.25, 0.2897], ["Sb", "2c", 0.25, 0.25, 0.7207]]}}, "measured": ["Measured at an unlisted temperature: a = 4.078 Å and c = 6.557 Å (Zeitschrift für Kristallographie 171, 23, 1985; COD 9008320). The relaxed volume is 11.9% smaller. In the measured cell, the relaxed fractional coordinates put every atom within 0.12 Å of its measured place."], "notes_on_the_results": {"notes": ["Relaxed Mn₂Sb: space group P4/nmm, 6 atoms in the primitive cell, 16.02 Å³ per atom, 8.00 g/cm³", "Neighbours: Mn1 has 8 Mn (4 at 2.60 and 4 at 2.75 Å) and 4 Sb at 2.71 Å [cuboctahedron]. Mn2 has 4 Mn at 2.60 Å and 5 Sb (1 at 2.74 and 4 at 2.75 Å). Sb has 9 Mn (4 at 2.71, 1 at 2.74 and 4 at 2.75 Å). The shortest Sb–Sb distance is 3.77 Å.", "Formation energy: 0.049 eV per atom, from antiferromagnetic γ-Mn (space group I4/mmm, not its usual form) and rhombohedral Sb (space group R-3m).", "Magnetism: ferrimagnetic, with a net moment of 1.38 μB per formula unit (μ₀M = 0.335 T). Spins are opposed in all of the Mn1–Mn2 pairs at 2.60 Å and in none of the Mn1–Mn1 pairs at 2.75 Å. The moments within atomic spheres, whose radii are about 0.4 of each atom's shortest bond and so grow with it, are Mn1 −1.95, Mn2 3.21 μB.", "This is the lowest state found from 19 collinear starts. On the structure relaxed from parallel spins, rougher runs with fewer k-points give the states these energies in meV per Mn, by the share of pairs that are opposed: this order (all of Mn1–Mn2 at 2.68 Å, none of Mn2–Mn2 at 3.86 Å and all of Mn1–Mn2 at 4.94 Å), −112; all of Mn1–Mn2 at 2.68 Å, all of Mn2–Mn2 at 3.86 Å and none of Mn1–Mn2 at 4.94 Å, −79; 3/4 of Mn1–Mn2 at 2.68 Å, half of Mn2–Mn2 at 3.86 Å and 1/4 of Mn1–Mn2 at 4.94 Å, −26; parallel, 0. With each relaxed and with the full k-points, this state lies 123 meV per Mn below parallel spins. The list leaves out further states, from −25 up.", "Band gap (optB86b-vdW): none, so it is a metal. The density of states at the Fermi level, averaged over about 0.1 eV, is 0.79 per eV per atom. Its spin polarisation is 23%, in favour of the majority spin."]}, "run_times": {"this_calculation": ["VASP, optB86b-vdW single point, 23 runs (spin-polarised): from 46 s (6 atoms, 216 k-points, light settings) to 27 min (6 atoms, 256 k-points, light settings) on 16 vCPUs, summing to 1.7 h.", "The learned potential PET-OMat, finite-difference Hessian to precondition DFT's relaxation, 5 runs (6 atoms): 7 to 9 s each on 4 vCPUs (AMD EPYC), summing to 38 s.", "VASP, optB86b-vdW relaxation, 5 runs (6 atoms, spin-polarised): from 2.6 min (192 k-points, 4 steps) to 19 min (192 k-points, 8 steps) on 16 vCPUs, summing to 39 min.", "VASP, optB86b-vdW single point with band energies (6 atoms, 490 k-points, bands at 144 k-points, spin-polarised): 5.2 min on 16 vCPUs (AMD EPYC).", "Together these used 39 vCPU-hours."]}}